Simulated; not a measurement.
{"formula": "NaGaNpO5", "space_group": "C2/c", "property": "altermagnetism and spin splitting", "method": {"name": "r²SCAN+U (U = 1 eV on Np)", "program": "dft", "known_error": "Its classing of a given order agreed with a second analysis for all 137 antiferromagnets in our tests, so it is as sure as the calculated order and structure."}, "notes": ["The values leave out spin–orbit coupling.", "The remaining notes are on the crystal's structure and ground state.", "The moments on neptunium are the spins alone, without the orbital moment, which opposes the spin and is usually as large or larger. The real moments on neptunium, and their order, may be quite different, or they may vanish.", "With spin–orbit coupling a gap in r²SCAN+U is usually too narrow, so it needn't be nearer the real one than the gap without.", "r²SCAN+U can choose the wrong magnetic order, or give one to a crystal that really has none."], "caution": "Some of these results are doubtful; see the notes after them.", "values": {"is_altermagnet": false, "largest_spin_moment_within_a_sphere_μB": 1.05, "best_other_order_less_best_altermagnet_meV_per_magnetic_atom": -0.5}, "structure": {"cell": {"a": 6.933, "b": 9.292, "c": 7.825, "beta": 114.96}, "sites": [["Na", "4e", 0, 0.3348, 0.25], ["Ga", "4e", 0, 0.689, 0.25], ["Np", "4a", 0, 0, 0], ["O", "4e", 0, 0.0808, 0.25], ["O", "8f", 0.1125, 0.1969, 0.6232], ["O", "8f", 0.1936, 0.436, 0.9169]], "relaxed_in": "r²SCAN+U (U = 1 eV on Np)", "starting_structure": "a calculated one from the Alexandria database"}, "ground_state": {"method": "r²SCAN+U", "program": "dft", "energy_above_hull_meV_per_atom": 73, "magnetic_order": "antiferromagnetic"}, "notes_on_the_results": {"notes": ["In the calculated order, spins are opposed in all of the Np–Np pairs at 3.91 Å. The real crystal's pattern can be another.", "It isn't an altermagnet, since a translation takes one spin's atoms to the other's, which makes the two spins' bands the same at every k-point. Of the orders that were searched, the best altermagnet lies within 0.5 meV per Np of it, which is too close to rank. That compares the best order of each sort on the structure and k-points of the search's rougher runs, and so leaves out what each gains by relaxing.", "The remaining notes are on the crystal's structure and ground state.", "The ground state's band edges weren't searched for again with spin–orbit coupling, so its gap with that may be too wide."]}}